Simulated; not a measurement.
{"formula": "Ba2MnReO6", "space_group": "Fm-3m", "property": "a calculation that gave no result", "of": {"calculation": "a sum over the Fermi surface"}, "method": {"name": "a sum over the Fermi surface, for the crystal as relaxed in r²SCAN+U (U = 1.7 eV on Mn)", "program": "dft"}, "notes": ["The remaining notes are on the crystal's structure and ground state.", "The magnetic orders were compared without spin–orbit coupling, which is strong on Re, and can change which is lowest.", "r²SCAN+U can choose the wrong magnetic order, or give one to a crystal that really has none."], "caution": "The crystal's structure or ground state is in some doubt; see the notes after the results.", "structure": {"cell": {"a": 8.183}, "sites": [["Ba", "8c", 0.25, 0.25, 0.25], ["Mn", "4a", 0, 0, 0], ["Re", "4b", 0.5, 0.5, 0.5], ["O", "24e", 0.2652, 0, 0]], "relaxed_in": "r²SCAN+U (U = 1.7 eV on Mn)", "starting_structure": "a calculated one from the Materials Project"}, "ground_state": {"method": "r²SCAN+U", "program": "dft", "energy_above_hull_meV_per_atom": 0, "magnetic_order": "ferrimagnetic"}, "notes_on_the_results": {"notes": ["The sums over the Fermi surface didn't settle. Its pockets are too small for the densest k-meshes that were used.", "The remaining notes are on the crystal's structure and ground state.", "The crystal comes out as a metal with its U, which suits insulators: a U favours moments, and an order of charges or orbitals that would open a gap can be missed."]}, "run_times": {"this_calculation": ["r²SCAN+U single point with band energies (10 atoms, 9×9×9 k-mesh, bands at 29 k-points, spin-polarised): 19 s on 4 vCPUs (AMD EPYC).", "r²SCAN+U single point with band energies, 28 runs (10 atoms, 9×9×9 k-mesh, spin-polarised): from 8 s (bands at 72 k-points) to 47 s (bands at 981 k-points) on 16 vCPUs (AMD EPYC), summing to 14 min.", "BoltzTraP2, band interpolation and Boltzmann transport, 6 runs (10 atoms, 3 bands): from 2 s (72 irreducible k-points) to 78 s (2,456 irreducible k-points) on 4 vCPUs (AMD EPYC), summing to 1.7 min.", "BoltzTraP2, band interpolation and Boltzmann transport, 2 runs (10 atoms, 3 bands): 8.8 min (6,545 irreducible k-points) and 59 min (13,728 irreducible k-points) on 32 vCPUs.", "Together these used 40 vCPU-hours."]}}